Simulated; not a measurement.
{"formula": "CuSeO3", "space_group": "C2/m", "property": "band gap and magnetic moments under pressure", "method": {"name": "r²SCAN+rVV10, from cells of slightly less and more volume with the shape and atoms relaxed, at 0 K", "program": "dft", "known_error": "In our tests of r²SCAN on nine mostly stiff crystals without moments, the gap's dE/d ln V was on average 1.0 eV from the measured one and its dE/dP 7 meV per GPa, though a soft crystal's error per GPa can be many times that, and those tests say nothing of a magnet's slopes."}, "notes": ["Its molecules, chains or layers are only weakly bound to one another, so the modulus, and any slope per GPa, is rough.", "The remaining notes are on the crystal's structure and ground state.", "r²SCAN binds monovalent Cu in oxides too weakly against divalent Cu and the metal, by about 0.1 eV for each Cu atom in our test against measurement. So it makes Cu₂O unstable against CuO and Cu, though the real one is stable.", "Without a U, the gap in r²SCAN+rVV10 of a compound with moments on an open d shell can be several times too narrow.", "r²SCAN+rVV10 can choose the wrong magnetic order, or give one to a crystal that really has none."], "caution": "Some of these results are doubtful; see the notes after them.", "values": {"gap_slope_with_pressure_meV_per_GPa": -7.1, "gap_slope_with_log_volume_eV": 0.21, "least_direct_gap_slope_with_log_volume_eV": 0.43, "log_moment_slope_with_log_volume": 0.09, "hydrostatic_bulk_modulus_GPa": 29.0}, "structure": {"cell": {"a": 6.433, "b": 7.054, "c": 6.929, "beta": 119.01}, "sites": [["Cu", "4e", 0.25, 0.25, 0], ["Se", "4i", 0.1574, 0, 0.3451], ["O", "4i", 0.136, 0, 0.8792], ["O", "8j", 0.2626, 0.1928, 0.2753]], "relaxed_in": "r²SCAN+rVV10", "starting_structure": "a calculated one from the Alexandria database"}, "ground_state": {"method": "r²SCAN+rVV10", "program": "dft", "energy_above_hull_meV_per_atom": 20, "band_gap_eV": 1.28, "magnetic_order": "antiferromagnetic"}, "notes_on_the_results": {"notes": ["With 2% less and more volume (steps of 0.02 in ln V), and the shape and atoms relaxed, in the same magnetic order, the pressure changes by +0.63 and −0.53 GPa, which is a bulk modulus of 29.0 GPa. Each 1% of volume changes a by 0.69%, b by −0.07% and c by 0.34%, and the angles too.", "The r²SCAN+rVV10 gap changes by −4 meV when squeezed and by +4 meV when stretched, so dE/d ln V is 0.21 eV and dE/dP is −7.1 meV per GPa.", "The least direct gap changes by −8 meV when squeezed and by +9 meV when stretched, so its dE/d ln V is 0.43 eV and its dE/dP is −15.0 meV per GPa.", "The integral of the spin density's size, which is 0.19 μB per atom, changes by −0.20% when squeezed and by +0.18% when stretched, so d ln m/d ln V is 0.09.", "A slope of under 1 eV in the volume is within the method's error, so even its sign is unsure.", "The remaining notes are on the crystal's structure and ground state.", "The crystal lies 20 meV per atom above another structure of this formula, one from the Materials Project in space group Pbca."]}, "run_times": {"this_property": ["r²SCAN+rVV10 relaxation in a fixed cell, 9 runs (10 atoms, 288 k-points, spin-polarised): from 17 s (1 step) to 54 s (5 steps) on 16 vCPUs, summing to 4.8 min.", "r²SCAN+rVV10 single point with band energies, 3 runs (10 atoms, 288 k-points, spin-polarised): from 16 s (bands at 124 k-points) to 25 s (bands at 122 k-points) on 16 vCPUs (AMD EPYC), summing to 58 s.", "Together these used 93 vCPU-minutes."]}}